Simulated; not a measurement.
{"formula": "ScPdGe", "space_group": "P-62m", "property": "plasma frequency and Fermi velocity", "method": {"name": "r²SCAN", "program": "The DFT code and BoltzTraP2 26.3.1", "known_error": "In our tests on 28 metals, its plasma frequencies missed the measured ones by 13% in the median and were mostly too high, most of all in the magnets Fe and FeSn, at 1.7 and 2.6 times the measured."}, "notes": ["BoltzTraP2 interpolated the bands from 288 irreducible k-points. The sums over the Fermi surface are at 300 K, without spin–orbit coupling. The plasma frequency is Drude's, unscreened. All electrons are taken to have one mean free path λ, which isn't calculated. Correlations that make electrons heavier are left out."], "caution": "The crystal's structure or ground state is in some doubt; see the notes after the results.", "structure": {"cell": {"a": 6.71, "c": 3.946}, "sites": [["Sc", "3f", 0.4231, 0, 0], ["Pd", "3g", 0.7515, 0, 0.5], ["Ge", "1a", 0, 0, 0], ["Ge", "2d", "1/3", "2/3", 0.5]], "relaxed_in": "r²SCAN", "starting_structure": "a calculated one from the Materials Project"}, "values": {"plasma_frequency_eV": 3.71, "rms_fermi_velocity_1e5_m_per_s": 3.84, "resistivity_times_mean_free_path_1e-16_ohm_m2": 14.8, "lowest_plasma_frequency_eV": 3.09, "highest_plasma_frequency_eV": 4.72, "resistivity_times_mean_free_path_along_best_axis_1e-16_ohm_m2": 10.4, "resistivity_times_mean_free_path_along_worst_axis_1e-16_ohm_m2": 18.9}, "ground_state": {"method": "r²SCAN", "program": "dft", "energy_above_hull_meV_per_atom": 0, "magnetic_order": "none"}, "notes_on_the_results": {"notes": ["The plasma frequency is 3.09 eV in the ab plane and 4.72 along c, with a root mean square of 3.71.", "The resistivity times λ is 18.9 × 10⁻¹⁶ Ω m² in the ab plane and 10.4 along c, with a harmonic mean of 14.8.", "The remaining notes are on the crystal's structure and ground state.", "Learned potentials relaxed some other structures of this formula and put them higher, and DFT didn't calculate them, so one may still be lower."]}, "run_times": {"this_property": ["r²SCAN single point with band energies, 2 runs (9 atoms, 360 k-points): 27 s (bands at 126 k-points) and 44 s (bands at 56 k-points) on 4 vCPUs (AMD EPYC).", "r²SCAN single point with band energies, 3 runs (9 atoms, 360 k-points): from 12 s (bands at 288 k-points) to 13 s (bands at 320 k-points) on 16 vCPUs (AMD EPYC), summing to 38 s.", "BoltzTraP2, band interpolation and Boltzmann transport, 3 runs (9 atoms, 5 bands): from 3 s (126 irreducible k-points) to 4 s (288 irreducible k-points) on 4 vCPUs (Intel Xeon), summing to 11 s.", "Together these used 16 vCPU-minutes."]}}